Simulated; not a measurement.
{"fragment": "NH2NH", "formula": "H3N2", "covered_by": "(EtCp)*, 2 in the cell, or 1.3 a nm²", "abbreviations": {"EtCp": "ethylcyclopentadienyl, C7H9"}, "face": "Ru(0001)", "about": "Part of a network of reactions for the thermal atomic layer deposition of Ru on itself. The slab was cut from the crystal at rev-vdW-DF2's lattice (a = 2.711, c = 4.276 Å), and is 6.4 Å thick, with its lowest 50% of atoms held. In rev-vdW-DF2's tests of this slab with Cl, CO and an adatom, a finer k-mesh than the energies' moved an energy of adsorption by up to 0.01 eV (0.5%), a wider cell (where the site was the same) by 0.01 eV (0.6%), and more held layers by 0.07 eV (3.3%), where the percentages are of those energies' mean size.", "method": "Plane-wave PAW DFT in our DFT code. rev-vdW-DF2 made the structures and vibrations, from starts that learned potentials proposed, and r²SCAN+rVV10, optB88-vdW and RPBE are single points on those structures. optB88-vdW is close kin to rev-vdW-DF2, so their agreement shows little. RPBE has no dispersion, so it binds large fragments too weakly, to the slab and to each other. A star marks what is adsorbed. Energies are electronic, with no zero-point energy unless they say so. PET-MAD ran with D3 dispersion. The slab is Ru100, with its lowest 50 atoms held, in a cell of 1.59 nm² by 25 Å, with a dipole correction. Its k-mesh is 2×2 shifted for structures and 3×3 shifted for energies, which are extrapolated from a Gaussian smearing of 0.2 eV. Each energy had a search for lower electronic states. rev-vdW-DF2's also tested for a magnet, and the other methods have spin only where it found one. In a bond or a structure the slab's atoms are marked (s) and the layer's (l), and z is from the slab's highest atom under the layer alone. Atoms count as bonded within 1.22 times the sum of their covalent radii plus 0.1 Å, and hollows of different stacking aren't told apart. Wavenumbers are with the slab held still, so by the reduced mass the stretch of a bond to one of its atoms is too low, by up to about half where that atom is much the lighter. The layer is held still too, so the stretch of a heavy atom's bond to one of its light atoms can be several times too low. The layer's copies are spectators, and whatever the equation names is added to them. Every structure has that same count, which stay whole on the slab but are arranged anew, and its energy is taken against the layer alone, as its own search arranged it, which needn't be the lowest way. What is added can squeeze the spectators into the rest of a small cell, which can cost more than on a wide face at this coverage. Only a metal atom that is added, bare or in a complex, may bond to spectators, and not if one of its ligands is their like. Any other bond to one counts as another species, and so as another step. Whether such a layer would form, or last at a process's temperature, isn't tested here.", "the_layer_alone_in_rev-vdW-DF2": {"copies_by_their_bonds": {"C to 1 Ru (×5)": 2}}, "known_errors": ["Against 9 binding energies of H, O and small molecules on Ru, Rh and Ir, derived from measurements, the mean absolute error was 0.33 eV (29% of the mean size) in rev-vdW-DF2, 0.49 (43%) in r²SCAN+rVV10, 0.33 (29%) in optB88-vdW and 0.29 (25%) in RPBE. In rev-vdW-DF2, all of them were too strong. RPBE's error is mostly that of NH₃ and two alkanes, which it binds too weakly or not at all. In rev-vdW-DF2, 7 differences between them of over 0.2 eV (0.61 on average) were 25% off, and 100% had the right sign. So rev-vdW-DF2 missed our pass mark (0.2 eV and 25%, with differences under 50% off and 85% right in sign). Trends between faces are barely tested. No measured case had a halogen, a precursor or a large ligand, or was on Mo or a compound.", "That check is of clean faces. Among spectators only two values were checked, water's binding among O on Ru and CO's barrier to burning among O on Rh (with 0.44 of a layer, against the measured 0.5), and the mean absolute error was 0.18 eV (20% of the mean size) in rev-vdW-DF2, 0.33 (37%) in r²SCAN+rVV10, 0.18 (21%) in optB88-vdW and 0.27 (30%) in RPBE. These are too few for a pass.", "A lower arrangement may exist. A fragment that is no step's reactant has seldom had such a start.", "Of 161 random states and tops on covered faces, a search twice as long from another seed found one lower by over 0.1 eV for 29 (18%), by 1.12 eV at most, and only a higher one for 25. It found one for 1 of the 2 that had none.", "In 14 random cases with no spin in the narrower cells, VASP's r²SCAN+rVV10 gave the saddles' heights over their two ends within 0.008 eV of this program's on average (1.0% of their mean size), and 0.04 eV at worst."], "search": "The learned potential PET-MAD relaxed 73 starts, and then 32 changes to the lowest. Another learned potential relaxed the lowest again. DFT relaxed 4 of the proposed structures.", "reaction": "2 NH3(g) → NH2NH* + 1.5 H2(g)", "its_energy_eV": {"covered": {"rev-vdW-DF2": 0.27, "r²SCAN+rVV10": 0.3, "optB88-vdW": 0.29, "RPBE": 1.31, "range": "1.04 eV, 192% of their mean size (0.03 eV without RPBE)", "signs": "agree"}, "clean": {"rev-vdW-DF2": 0.04, "r²SCAN+rVV10": 0.05, "optB88-vdW": 0.08, "RPBE": 1.09}}, "rise_from_the_clean_face_eV": {"rev-vdW-DF2": 0.23, "r²SCAN+rVV10": 0.25, "optB88-vdW": 0.22, "RPBE": 0.22, "range": "0.03 eV, 13% of their mean size (0.03 eV without RPBE)", "signs": "agree"}, "in_rev-vdW-DF2": {"bonded": "N to 2 Ru; N to 1 Ru", "bonded_on_the_clean_face": "N to 2 Ru; N to 1 Ru", "bonds_to_the_slab_Å": {"N1–Ru(s)": [2.11, 2.12], "N3–Ru(s)": [2.17]}, "own_bonds_Å": {"N1–H2": 1.03, "N1–N3": 1.45, "N3–H4": 1.03, "N3–H5": 1.03}, "bader_charge_e": -0.3, "bader_charges_e": {"N1": -0.71, "H2": 0.36, "N3": -0.69, "H4": 0.37, "H5": 0.36}, "work_function_eV": {"the_layer_alone": 4.08, "with_it": 3.66}, "wavenumbers_cm-1": "192 226 346 382 472 597 683 872 1018 1183 1281 1535 3249 3309 3349", "to_the_nearest_spectators_Å": ["H5–H(l) 3.15", "N1–H(l) 4.85"], "structure_Å": "N1 0.00 0.00 1.57; H2 -0.53 0.32 2.39; N3 1.22 -0.69 1.95; H4 1.86 -0.06 2.47; H5 1.01 -1.53 2.50; Ru(s) -0.90 -1.05 -0.03; Ru(s) 0.45 1.28 -0.04; Ru(s) 1.87 -1.09 -0.08; H(l) 1.57 -4.63 2.53; H(l) -2.91 -3.82 2.22"}, "notes": ["Some of the clean face's values are from a cell of another width."], "run_times": ["a search for a fragment's layers with the learned potential PET-MAD (244 atoms): 4,527 s on 16 vCPUs (AMD EPYC).", "anneals by molecular dynamics, and relaxations with a learned potential, and not DFT (132 atoms): 118 s on one shared H100.", "relaxations with a learned potential, and not DFT, 2 runs (132 to 137 atoms): 2 s each on one shared H100.", "rev-vdW-DF2 relaxation of a slab in our DFT code, 8 runs (132 to 137 atoms): 468 to 1,387 s each on 16 vCPUs (AMD EPYC, Intel Xeon).", "rev-vdW-DF2 single point on a slab in our DFT code, with a search for lower electronic states, 4 runs (132 to 137 atoms): 70 to 1,056 s each on 16 vCPUs (AMD EPYC, Intel Xeon).", "a search for a fragment's poses with the learned potential PET-MAD (105 atoms): 155 s on 16 vCPUs (AMD EPYC).", "a search for a fragment's poses among spectators with the learned potential PET-MAD (137 atoms): 747 s on 16 vCPUs (Intel Xeon).", "r²SCAN+rVV10 single point on a slab in our DFT code, with a search for lower electronic states, 2 runs (132 to 137 atoms): 351 to 1,544 s each on 16 vCPUs (AMD EPYC, Intel Xeon).", "optB88-vdW single point on a slab in our DFT code, with a search for lower electronic states, 2 runs (132 to 137 atoms): 260 to 393 s each on 16 vCPUs (Intel Xeon).", "RPBE single point on a slab in our DFT code, with a search for lower electronic states, 2 runs (132 to 137 atoms): 121 to 130 s each on 16 vCPUs (AMD EPYC, Intel Xeon).", "rev-vdW-DF2 force constants of an adsorbate by finite differences in our DFT code (137 atoms): 1,065 s on 16 vCPUs (AMD EPYC)."]}